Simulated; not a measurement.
{"material": "ZrO2 with Nb on 12.5% of the cation sites and N on 6.25% of the anion sites, stress-free", "series": ["Fluorite oxides with 4 Nb on cation sites and 4 N on anion sites, in a cell of 32 formula units, stress-free: the host changes", "ZrO2 with n Nb on cation sites and n N on anion sites, in a cell of 32 formula units, stress-free: the number n changes", "ZrO2 with 4 X on cation sites and 4 N on anion sites, in a cell of 32 formula units, stress-free: the element X changes"], "method": "Plane-wave PAW DFT in our DFT code, with static nuclei, in a neutral periodic cell of 32 formula units, Zr28Nb4O60N4. Structures were searched with the learned potential PET-MAD, which also proposed the steps, and relaxed on r²SCAN+rVV10's forces at the k-point (¼, ¼, ¼). Values in r²SCAN, PBEsol and LDA are each relaxed again in that functional, on its own lattice, and HSE06's are single points on the r²SCAN+rVV10 structures. Energies, gaps and charges are taken on four k-points that include Γ, after a search for lower electronic states, which also tries spin in the main method, and in the others if the gap is narrow. A gap is between the last filled and the first empty level there, a defect's included. The smooth cutoff is centred at 570 eV, or 510 eV in HSE06. The cell's edges are free and its angles held. The polar phase's long axis is a, its polar and spacer layers alternate along b, and its polar axis is c. Space groups are those of the pure oxides. The starting state was tested for a plateau by relaxing its atoms further, towards 0.001 eV/Å, and then its cell if they moved, and any fall of over 0.5 meV per formula unit was kept. The reversed states and any minimum on a route weren't tested so. The cations are in one fixed quasi-random arrangement. Coordinations are Hoppe's effective ones, with their weighted bond lengths. The dopants' and vacancies' sites aren't searched again in the reversed state, so it can differ in energy. Uniform reversal is a climbing elastic band on which the rows of anions along c are held in step, as is the ions' net shift along a and b. The atoms are otherwise free. A barrier is its top over the starting state. That top wasn't tested for a second unstable direction, so a lower way may lie beside it. The polarisation is half the charge that a reversal moves along c, by Berry phases. Those phases, and the images' and the reversed state's energies, are at (¼, ¼, ¼). The steepest slope is the field along c at which the band's own path would run downhill throughout. Nothing is relaxed in a field, so it only estimates the intrinsic coercive field. Real films switch by nuclei and moving walls, at lower fields. The free path holds no atoms, and its barrier depends on the cell's size. It was searched with PET-MAD, on which its way between the saddles rests. The other methods have only the saddle that is highest in the main one.", "known_errors": ["The checks against measurements give mean differences, for r²SCAN+rVV10 unless another method is named. Our marks were set beforehand. A value's is in brackets, and changes between compositions or stresses have to be within 50% of their size, with 80% going the right way.", "The polarisation by the tetragonal route, against spontaneous ones inferred from Y-doped HfO2 films: 12% off on 3 values (mark 20%). This met our marks.", "That polarisation, against √3 times the remanent one of (111) HfO2 films with Ce, Y or Zr: 2.1 times as large on 5 values (mark 20%); the changes are 46% off; 2 of 2 go the right way. This missed our marks. A remanent value counts only the part of a film that is polar and switches.", "The steepest slope of a uniform reversal's energy against its polarisation, on the route where it's least, against the coercive fields along c of (111) HfO2 films with Ce, Y or Zr: 7.7 times as large on 5 values (mark 50%). This missed our marks. Films switch by nuclei and moving walls.", "Barriers have no measured values. Other dopants weren't checked, nor the effects of vacancies or strain.", "VASP's r²SCAN+rVV10 differs by 4% on 22 barriers (of 74 meV per formula unit on average).", "In undoped crystals, on 24 barriers (of 106 meV per formula unit on average), the differences from the RPA are 5% for r²SCAN+rVV10, 7% for r²SCAN, 5% for PBEsol, 9% for LDA and 12% for HSE06.", "The free path is searched twice, the second time harder, and the lower sound one is kept. ", "Our DFT code warns that the Berry phases' mesh is coarse, but 2×2×4 k-points changed 15 polarisations by 0.3% at most.", "Another quasi-random arrangement of the dopants changed 48 uniform barriers by 11% on average, and 37 meV per formula unit at most."], "starting_state": {"r²SCAN+rVV10": {"a_b_c_A": [5.26, 5.038, 5.074], "volume_per_cation_site_A3": 33.61, "by_element": {"Nb": {"coordination": 6.4, "bond_A": 2.068, "bader_charge_e": 2.76}, "Zr": {"coordination": 6.7, "bond_A": 2.147, "bader_charge_e": 2.68}, "O": {"coordination": 3.3, "bond_A": 2.136, "bader_charge_e": -1.33}, "N": {"coordination": 3.6, "bond_A": 2.098, "bader_charge_e": -1.54}}, "mean_anion_shifts_from_fluorite_A": {"tetragonal_along_a": 0.362, "polar_along_c": 0.287, "antipolar_along_c": 0.281}}, "gap_eV": {"r²SCAN+rVV10": 3.03, "HSE06": 3.91}}, "uniform_reversal": {"by the tetragonal structure": {"motion": "The threefold oxygens go back through their fluorite sites, and the same layers end polar.", "barrier_meV_per_formula_unit": {"r²SCAN+rVV10": 40.2, "r²SCAN": 37.3, "PBEsol": 42.8, "LDA": 41.8, "HSE06": 37.1}, "polarisation_uC_per_cm2": {"r²SCAN+rVV10": 54.2, "r²SCAN": 52.0, "PBEsol": 55.3, "LDA": 57.4}, "steepest_slope_as_a_field_there_and_back_MV_per_cm": {"r²SCAN+rVV10": [9.2, 10.6], "r²SCAN": [8.5, 9.9], "PBEsol": [10.0, 11.4], "LDA": [10.6, 11.5]}, "reversed_state's_energy_meV_per_formula_unit": {"r²SCAN+rVV10": -0.1, "r²SCAN": -0.2, "PBEsol": -0.5, "LDA": -0.7}, "r²SCAN+rVV10": {"tetragonal_minimum": "a distorted one, in which only 64% of the Hf and Zr that could have eight bonds keep them", "anions'_mean_travel_against_the_cations_A": 0.575, "effective_charge_of_an_anion_over_that_travel_e": -1.98, "images": {"charge_switched_uC_per_cm2": [0.0, 8.4, 17.2, 25.9, 33.3, 46.6, 56.5, 67.1, 79.0, 85.9, 93.5, 101.0, 108.5], "energy_meV_per_formula_unit": [0.0, 7.8, 24.2, 36.7, 39.5, 32.6, 27.1, 33.2, 40.4, 36.8, 23.7, 7.5, -0.1], "largest_force_left_eV_per_A": 0.04}}, "top": {"r²SCAN+rVV10": {"a_b_c_A": [5.243, 5.076, 5.082], "volume_per_cation_site_A3": 33.82, "by_element": {"Nb": {"coordination": 5.4, "bond_A": 2.015, "bader_charge_e": 2.73}, "Zr": {"coordination": 6.4, "bond_A": 2.139, "bader_charge_e": 2.69}, "O": {"coordination": 3.1, "bond_A": 2.125, "bader_charge_e": -1.33}, "N": {"coordination": 3.1, "bond_A": 2.059, "bader_charge_e": -1.55}}, "mean_anion_shifts_from_fluorite_A": {"tetragonal_along_a": 0.323, "polar_along_c": -0.125, "antipolar_along_c": -0.096}}, "gap_eV": {"r²SCAN+rVV10": 3.13, "HSE06": 4.06}}}, "with the layers changing roles": {"motion": "The spacer layers turn polar as the polar ones turn into spacers. Halfway is the Pbcn structure, or the tetragonal one where the antipolar shift vanishes.", "barrier_meV_per_formula_unit": {"r²SCAN+rVV10": 60.6, "r²SCAN": 55.6, "PBEsol": 63.6, "LDA": 66.7, "HSE06": 56.9}, "polarisation_uC_per_cm2": {"r²SCAN+rVV10": 56.2, "r²SCAN": 53.4, "PBEsol": 57.4, "LDA": 59.9}, "steepest_slope_as_a_field_there_and_back_MV_per_cm": {"r²SCAN+rVV10": [10.1, 7.9], "r²SCAN": [9.6, 6.9], "PBEsol": [11.7, 7.7], "LDA": [11.2, 8.6]}, "reversed_state's_energy_meV_per_formula_unit": {"r²SCAN+rVV10": 30.9, "r²SCAN": 29.9, "PBEsol": 34.8, "LDA": 36.5}, "antipolar_shift_near_halfway_A": {"r²SCAN+rVV10": 0.02, "r²SCAN": 0.02, "PBEsol": 0.02, "LDA": 0.02}, "r²SCAN+rVV10": {"anions'_mean_travel_against_the_cations_A": 0.578, "effective_charge_of_an_anion_over_that_travel_e": -2.04, "images": {"charge_switched_uC_per_cm2": [0.0, 5.0, 11.0, 17.4, 25.5, 37.1, 47.7, 63.7, 74.8, 78.9, 83.5, 92.9, 99.6, 106.0, 112.5], "energy_meV_per_formula_unit": [0.0, 2.7, 11.9, 25.4, 39.9, 47.0, 43.3, 45.0, 56.3, 59.5, 60.7, 54.7, 44.2, 34.8, 30.9], "largest_force_left_eV_per_A": 0.08}}, "top": {"r²SCAN+rVV10": {"a_b_c_A": [5.262, 5.077, 5.082], "volume_per_cation_site_A3": 33.94, "by_element": {"Nb": {"coordination": 5.1, "bond_A": 2.013, "bader_charge_e": 2.72}, "Zr": {"coordination": 6.3, "bond_A": 2.134, "bader_charge_e": 2.69}, "O": {"coordination": 3.1, "bond_A": 2.127, "bader_charge_e": -1.33}, "N": {"coordination": 2.5, "bond_A": 1.991, "bader_charge_e": -1.51}}, "mean_anion_shifts_from_fluorite_A": {"tetragonal_along_a": 0.335, "polar_along_c": -0.141, "antipolar_along_c": 0.119}}, "gap_eV": {"r²SCAN+rVV10": 3.0, "HSE06": 3.9}}}, "across the cation planes": {"motion": "The threefold oxygens go on through a plane of cations, by the Pbcm structure. That moves charge the opposite way to the other two routes.", "barrier_meV_per_formula_unit": {"r²SCAN+rVV10": 113.1, "r²SCAN": 122.8, "PBEsol": 117.1, "LDA": 118.2, "HSE06": 139.6}, "polarisation_uC_per_cm2": {"r²SCAN+rVV10": 66.0, "r²SCAN": 67.6, "PBEsol": 65.6, "LDA": 65.5}, "steepest_slope_as_a_field_there_and_back_MV_per_cm": {"r²SCAN+rVV10": [12.4, 12.4], "r²SCAN": [13.0, 13.0], "PBEsol": [13.3, 13.4], "LDA": [14.1, 14.5]}, "reversed_state's_energy_meV_per_formula_unit": {"r²SCAN+rVV10": 6.1, "r²SCAN": 6.9, "PBEsol": 5.3, "LDA": 4.6}, "r²SCAN+rVV10": {"anions'_mean_travel_against_the_cations_A": 0.686, "effective_charge_of_an_anion_over_that_travel_e": -2.02, "images": {"charge_switched_uC_per_cm2": [0.0, 9.1, 20.5, 33.7, 49.3, 66.8, 83.2, 98.4, 111.2, 122.3, 131.9], "energy_meV_per_formula_unit": [0.0, 7.8, 32.9, 67.0, 99.0, 113.2, 100.9, 73.0, 40.8, 15.1, 6.1], "largest_force_left_eV_per_A": 0.06}}, "top": {"r²SCAN+rVV10": {"a_b_c_A": [5.28, 4.973, 5.026], "volume_per_cation_site_A3": 32.99, "by_element": {"Nb": {"coordination": 5.7, "bond_A": 2.02, "bader_charge_e": 2.74}, "Zr": {"coordination": 6.2, "bond_A": 2.133, "bader_charge_e": 2.67}, "O": {"coordination": 3.0, "bond_A": 2.105, "bader_charge_e": -1.32}, "N": {"coordination": 3.7, "bond_A": 2.088, "bader_charge_e": -1.54}}, "mean_anion_shifts_from_fluorite_A": {"tetragonal_along_a": 0.363, "polar_along_c": 0.627, "antipolar_along_c": 0.627}}, "gap_eV": {"r²SCAN+rVV10": 3.07, "HSE06": 3.95}}}}, "easiest_uniform_route": {"r²SCAN+rVV10": "by the tetragonal structure", "r²SCAN": "by the tetragonal structure", "PBEsol": "by the tetragonal structure", "LDA": "by the tetragonal structure", "HSE06": "by the tetragonal structure"}, "lowest_free_path_found": {"search": "PET-MAD relaxed 14 paths, towards 3 reversed states. The one that was kept, by its r²SCAN+rVV10 top, began as the route by the tetragonal structure, taken as a moving front. It has 2 high summits in PET-MAD, of which r²SCAN+rVV10 refined 1.", "barrier_meV_per_formula_unit": {"r²SCAN+rVV10": 36.2, "r²SCAN": 33.7, "PBEsol": 37.9, "LDA": 36.4, "HSE06": 33.6}, "r²SCAN+rVV10": {"barrier_eV_per_cell": 1.16, "barrier_over_the_lowest_uniform_one": 0.9, "rows_of_oxygen_at_the_top": {"under a fifth of the way": 0, "on their way": 8, "over four fifths of the way": 0}}, "top": {"r²SCAN+rVV10": {"a_b_c_A": [5.238, 5.074, 5.084], "volume_per_cation_site_A3": 33.78, "by_element": {"Nb": {"coordination": 5.4, "bond_A": 2.016, "bader_charge_e": 2.73}, "Zr": {"coordination": 6.4, "bond_A": 2.141, "bader_charge_e": 2.69}, "O": {"coordination": 3.1, "bond_A": 2.127, "bader_charge_e": -1.33}, "N": {"coordination": 3.1, "bond_A": 2.059, "bader_charge_e": -1.55}}, "mean_anion_shifts_from_fluorite_A": {"tetragonal_along_a": 0.318, "polar_along_c": -0.117, "antipolar_along_c": -0.088}}, "gap_eV": {"r²SCAN+rVV10": 3.16, "HSE06": 4.1}}}, "changes": {"from": "ZrO2, stress-free", "the barrier to uniform reversal by the tetragonal structure, in meV per formula unit": {"r²SCAN+rVV10": -2.0, "r²SCAN": -3.5, "PBEsol": 1.3, "LDA": 2.8, "HSE06": -4.0, "methods_agree_on_the_sign": "no"}, "the barrier to uniform reversal with the layers changing roles, in meV per formula unit": "Not compared, as the two cases' bands pass by different structures halfway.", "the barrier to uniform reversal across the cation planes, in meV per formula unit": {"r²SCAN+rVV10": -16.0, "r²SCAN": -19.6, "PBEsol": -17.7, "LDA": -12.5, "HSE06": -24.2, "methods_agree_on_the_sign": "yes"}, "the barrier on the lowest free path found, in meV per formula unit": {"r²SCAN+rVV10": -6.0, "r²SCAN": -7.1, "PBEsol": -3.7, "LDA": -1.9, "HSE06": -7.3, "methods_agree_on_the_sign": "too close to tell", "note": "The two paths differ in kind, as only one has its rows in step at its top."}, "the polarisation that reverses by the tetragonal structure, in μC/cm²": {"r²SCAN+rVV10": 0.5, "r²SCAN": 0.3, "PBEsol": 0.8, "LDA": 1.0, "methods_agree_on_the_sign": "too close to tell"}, "the polarisation that reverses across the cation planes, in μC/cm²": {"r²SCAN+rVV10": -0.5, "r²SCAN": -0.2, "PBEsol": -0.6, "LDA": -0.6, "methods_agree_on_the_sign": "too close to tell"}}, "r²SCAN+rVV10_structure_at_the_top_by_the_tetragonal_structure": {"cell_A": [[10.486, 0.0, 0.0], [0.0, 10.153, 0.0], [0.0, 0.0, 10.165]], "fractional_positions": {"Nb": "0.9947 0.0077 0.0278; 0.2621 0.5176 0.2884; 0.4900 0.5206 0.5434; 0.5072 0.7341 0.7717", "Zr": "0.9984 0.0089 0.5188; 0.0038 0.2391 0.2618; 0.0064 0.2436 0.7725; 0.9946 0.4952 0.0226; 0.9968 0.5021 0.5214; 0.9995 0.7518 0.2718; 0.0016 0.7514 0.7744; 0.2638 0.0090 0.2763; 0.2565 0.0022 0.7744; 0.2540 0.2537 0.0301; 0.2519 0.2543 0.5300; 0.2481 0.5068 0.7791; 0.2437 0.7464 0.0246; 0.2376 0.7495 0.5243; 0.4950 0.9973 0.0251; 0.4914 0.0033 0.5303; 0.5096 0.2498 0.2838; 0.5055 0.2558 0.7768; 0.4912 0.5043 0.0346; 0.5116 0.7403 0.2879; 0.7542 0.9979 0.2770; 0.7522 0.0023 0.7782; 0.7365 0.2395 0.0260; 0.7432 0.2408 0.5244; 0.7648 0.4967 0.2738; 0.7597 0.5022 0.7689; 0.7413 0.7444 0.0315; 0.7456 0.7410 0.5334", "O": "0.1473 0.1119 0.1402; 0.1092 0.1265 0.3931; 0.1484 0.1205 0.6461; 0.0952 0.1049 0.8944; 0.0914 0.3555 0.1233; 0.1776 0.3791 0.3827; 0.0920 0.3626 0.6275; 0.1617 0.3540 0.8784; 0.1535 0.6159 0.1567; 0.1038 0.6239 0.3971; 0.1406 0.6179 0.6490; 0.0991 0.6167 0.9008; 0.0797 0.8597 0.1124; 0.1590 0.8658 0.3675; 0.0821 0.8615 0.6219; 0.1688 0.8486 0.8636; 0.3981 0.1370 0.1537; 0.3574 0.1351 0.4051; 0.3966 0.1377 0.6545; 0.3481 0.1209 0.9069; 0.3384 0.3956 0.1525; 0.4255 0.3878 0.4013; 0.3457 0.3921 0.6447; 0.4045 0.3744 0.9035; 0.3962 0.6398 0.1516; 0.3506 0.6224 0.9061; 0.3312 0.8976 0.1176; 0.4135 0.8922 0.3739; 0.3292 0.9026 0.6145; 0.4188 0.8779 0.8695; 0.6429 0.1110 0.1503; 0.6048 0.1128 0.4025; 0.6443 0.1199 0.6523; 0.5972 0.1256 0.9018; 0.5859 0.3572 0.1275; 0.6780 0.3458 0.3650; 0.5849 0.3649 0.6202; 0.6595 0.3690 0.8767; 0.6463 0.6130 0.1554; 0.6062 0.6027 0.4075; 0.5937 0.6301 0.9088; 0.5859 0.8592 0.1409; 0.6588 0.8572 0.3928; 0.5835 0.8671 0.6502; 0.6637 0.8779 0.9023; 0.8556 0.1327 0.3919; 0.8967 0.1325 0.6391; 0.8491 0.1443 0.8844; 0.8394 0.3827 0.1201; 0.9268 0.3931 0.3653; 0.8378 0.3898 0.6169; 0.9179 0.3967 0.8654; 0.9000 0.6239 0.1444; 0.8538 0.6346 0.3943; 0.8964 0.6301 0.6439; 0.8467 0.6413 0.8912; 0.8409 0.8692 0.1474; 0.9092 0.8875 0.3876; 0.8378 0.8802 0.6450; 0.9158 0.8972 0.8904", "N": "0.3575 0.6263 0.4043; 0.3907 0.6427 0.6571; 0.6339 0.6193 0.6557; 0.8948 0.1181 0.1357"}}, "run_times": ["tighter r²SCAN+rVV10 relaxations of the phases in our DFT code, 13 runs (96 atoms): 49 to 169 s each on 8 vCPUs (AMD EPYC, Intel Xeon).", "one route's r²SCAN+rVV10 relaxations and elastic bands in our DFT code, with starts and steps from PET-MAD, 4 runs (96 atoms): 1,014 to 2,352 s each on 8 vCPUs (AMD EPYC, Intel Xeon).", "a search for paths with PET-MAD, and its r²SCAN+rVV10 saddles in our DFT code, 2 runs (96 atoms): 1,456 to 1,543 s each on 16 vCPUs (AMD EPYC, Intel Xeon).", "r²SCAN+rVV10 single points in our DFT code, with a search for lower electronic states and Bader charges (96 atoms): 1,555 s on 8 vCPUs (AMD EPYC 9755).", "the phases, bands and saddle relaxed again in r²SCAN, in our DFT code, with steps from PET-MAD (96 atoms): 1,571 s on 8 vCPUs (AMD EPYC).", "tighter r²SCAN relaxations of the phases in our DFT code (96 atoms): 357 s on 8 vCPUs (AMD EPYC).", "r²SCAN single points in our DFT code, with a search for lower electronic states (96 atoms): 956 s on 8 vCPUs (Intel Xeon).", "the phases, bands and saddle relaxed again in PBEsol, in our DFT code, with steps from PET-MAD (96 atoms): 3,155 s on 8 vCPUs (Intel Xeon).", "tighter PBEsol relaxations of the phases in our DFT code (96 atoms): 221 s on 8 vCPUs (AMD EPYC).", "PBEsol single points in our DFT code, with a search for lower electronic states (96 atoms): 147 s on 8 vCPUs (AMD EPYC).", "the phases, bands and saddle relaxed again in LDA, in our DFT code, with steps from PET-MAD (96 atoms): 3,575 s on 8 vCPUs (Intel Xeon).", "tighter LDA relaxations of the phases in our DFT code (96 atoms): 138 s on 8 vCPUs (AMD EPYC).", "LDA single points in our DFT code, with a search for lower electronic states (96 atoms): 135 s on 8 vCPUs (AMD EPYC).", "HSE06 single points in our DFT code, with a search for lower electronic states (96 atoms): 1,858 s on 16 vCPUs (Intel Xeon).", "r²SCAN+rVV10 single points in our DFT code, with a search for lower electronic states and Berry phases (96 atoms): 3,209 s on 8 vCPUs (Intel Xeon).", "r²SCAN single points in our DFT code, with a search for lower electronic states and Berry phases (96 atoms): 1,330 s on 8 vCPUs (AMD EPYC).", "PBEsol single points in our DFT code, with a search for lower electronic states and Berry phases (96 atoms): 530 s on 8 vCPUs (Intel Xeon).", "LDA single points in our DFT code, with a search for lower electronic states and Berry phases (96 atoms): 520 s on 8 vCPUs (AMD EPYC).", "r²SCAN+rVV10 single points in our DFT code, with a search for lower electronic states, 2 runs (96 atoms): 174 to 307 s each on 8 vCPUs (AMD EPYC, Intel Xeon)."]}